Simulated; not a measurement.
{"reaction": "Zr(NEtMe)4 + H2S → Zr(NEtMe)3(SH) + HNEtMe", "what": "Exchange of NEtMe in tetrakis(ethylmethylamido)zirconium (TEMAZ) with H2S, in the gas", "ligands": {"NEtMe": "ethylmethylamido", "SH": "sulfanyl"}, "about": "Each species is calculated as one uncharged molecule in vacuum, in its lowest form found, whatever its form in a real solid, liquid or vapour. Molecules are chosen to fill series, and some have never been made.", "series": ["Exchange of NEtMe in M(NEtMe)4 with H2S, in the gas", "Exchange of X in ZrX4 with H2S, in the gas", "Exchange of NEtMe in Zr(NEtMe)4 with a co-reactant, in the gas"], "method": {"program": "The DFT code, in Gaussian basis sets, with all electrons and scalar relativity (X2C).", "structures": "Shapes, conformers and spins were searched with the learned potential OrbMol-v2. The lowest few of each spin were then relaxed in PBE0-D3(BJ), which also gave the harmonic vibrations. That used x2c-TZVPPall on C and H, and the energies' basis on other atoms.", "energies": "Single points on those structures, each with a search for lower electronic states, in x2c-TZVPPall (quadruple zeta from K on) with added diffuse functions, and with no counterpoise correction. Open shells are unrestricted, and so is a singlet where that lowers it. Each species has the spin that is lowest in ωB97M-V, which is the main method. ωB97M(2) is a double hybrid.", "thermal_terms": "An ideal gas at 1 bar, of rigid rotors with PBE0-D3(BJ)'s unscaled harmonic vibrations. The entropy of modes under about 100 cm⁻¹ is damped by Grimme's formula. Only one conformer counts, so entropies and free energies of floppy molecules are rough. All the methods share these terms, and the spin–orbit shift.", "charges_and_bond_orders": "Intrinsic charges and spin populations come from the DFT code's own form of intrinsic atomic orbitals, and bond orders are Wiberg–Mayer indices in similar orbitals.", "spin_orbit_coupling": "Its shift is that of self-consistent two-component PBE0, in a triple-zeta basis with spin–orbit core potentials on heavy atoms. A light degenerate radical has its first-order lowering instead, and a free F, Cl or Br atom has its hydride's shift plus that lowering (an atom's from the DFT code's built-in PBE atom)."}, "check_against_measurements": "This reaction counts as unchecked, as the check had too few cases like it. On 30 measured exchange enthalpies (nearly all the mean, per ligand, of replacing all of a centre's halides, methyls or hydrides with HF or water), ωB97M-V is off by a mean of 5 kJ/mol (11%), and passes the marks that were set beforehand.", "check_of_the_search": "Of 139 random reactions that were searched again, with 2.5 times the effort and other random starts, 0 of 263 species and 2 of 32 saddles came out over 4 kJ/mol lower. The largest fall in a barrier was 41 kJ/mol (13%). The reaction enthalpies moved by a mean of 0.1 kJ/mol (0.04%). That leaves out 1 whose repeat hadn't ended.", "products_less_reactants": {"enthalpy_at_298_K_kJ_per_mol": {"ωB97M-V": -48.5, "PBE0-D3(BJ)": -53.1, "r²SCAN-D4": -53.6, "ωB97M(2)": -51.0}, "agreement": "The 4 values agree on its sign. They span 5 kJ/mol, or 11% of ωB97M-V's.", "its_parts_kJ_per_mol": {"ωB97M-V electronic energy": -59.1, "spin–orbit shift": 0.0, "PBE0-D3(BJ) zero-point energy": 14.5, "heating to 298 K": -3.9}, "PBE0-D3(BJ)_entropy_at_298_K_J_per_mol_K": 27, "ωB97M-V_Gibbs_energy_at_1_bar_kJ_per_mol": {"298 K": -56, "500 K": -64, "700 K": -72}, "D3(BJ)_dispersion's_part_of_PBE0's_value_kJ_per_mol": 10.2}, "barrier": {"path": "One step, in the reactant's spin, in which one molecule of the co-reactant binds to the centre, and passes a hydrogen to the leaving ligand's donor atom. No other mechanism was searched, and one may be faster. Any complex of the two reactants isn't calculated here. Where a Lewis acid meets a base such as NH3 or H2O, the barrier from their complex can be higher by 100 kJ/mol or more.", "search": "It's the lowest found in 48 tries with the learned potential OrbMol-v2, refined in PBE0-D3(BJ). It was followed downhill to both sides in PBE0-D3(BJ) too.", "check_against_measurements": "This kind of step is unchecked, as the check had no such case. A check on 9 measured activation energies (of β-hydride elimination from alkyls of B, Al and Ga, and of the decay of SiH4, Si2H6 and GeH4) missed its marks, as only 5 gave a saddle in PBE0. With ωB97M-V added for such saddles, 9 of the same cases give one, and ωB97M-V is off by a mean of 10 kJ/mol (6.3%), and most on Si2H6, whose saddle lies under its products. Its changes between like molecules are 83% off, and too few are clear for a verdict.", "from_the_separate_reactants_to_the_saddle_without_tunnelling": {"enthalpy_at_298_K_kJ_per_mol": {"ωB97M-V": 4.0, "PBE0-D3(BJ)": -9.3, "r²SCAN-D4": -11.4, "ωB97M(2)": 4.0}, "agreement": "The 4 values disagree on its sign. They span 15 kJ/mol, or 384% of ωB97M-V's.", "its_parts_kJ_per_mol": {"ωB97M-V electronic energy": 4.0, "spin–orbit shift": 0.0, "PBE0-D3(BJ) zero-point energy": 4.4, "heating to 298 K": -4.4}, "PBE0-D3(BJ)_entropy_at_298_K_J_per_mol_K": -169, "ωB97M-V_Gibbs_energy_at_1_bar_kJ_per_mol": {"298 K": 54, "500 K": 89, "700 K": 122}, "D3(BJ)_dispersion's_part_of_PBE0's_value_kJ_per_mol": -24.3}, "saddle_in_PBE0-D3(BJ)": {"imaginary_wavenumber_cm⁻¹": 262, "breaking": [{"bond": "S–H", "length_Å": 1.473, "order": 0.69}, {"bond": "Zr–N", "length_Å": 2.163, "order": 0.67}], "forming": [{"bond": "N–H", "length_Å": 1.589, "order": 0.23}, {"bond": "Zr–S", "length_Å": 3.343, "order": 0.12}], "moving_hydrogen's_intrinsic_charge_e": 0.15, "centre's_intrinsic_charge_e": 1.39, "atoms_Å": "Zr 0.000 0.000 0.000; C -2.572 0.834 1.834; C -1.971 -0.447 2.382; N -0.805 -0.898 1.660; C -0.299 -2.129 2.212; H -3.416 1.146 2.450; H -1.846 1.651 1.832; H -2.937 0.704 0.815; H -2.742 -1.234 2.378; H -1.709 -0.294 3.441; H -1.052 -2.929 2.177; H 0.569 -2.490 1.657; H 0.011 -2.008 3.261; C 3.047 -1.203 0.997; C 3.043 -0.890 -0.484; N 1.710 -0.807 -1.050; C 1.784 -0.599 -2.483; H 2.640 -2.196 1.194; H 4.065 -1.181 1.388; H 2.467 -0.467 1.563; H 3.581 0.056 -0.656; H 3.617 -1.662 -1.017; H 2.345 -1.407 -2.974; H 0.784 -0.570 -2.919; H 2.288 0.344 -2.738; C 1.178 3.931 -0.288; C 1.667 2.501 -0.108; N 0.855 1.686 0.773; C 0.904 2.118 2.147; H 0.154 3.946 -0.663; H 1.200 4.481 0.654; H 1.813 4.466 -0.997; H 1.714 2.017 -1.092; H 2.705 2.521 0.259; H 1.943 2.207 2.500; H 0.398 1.394 2.787; H 0.426 3.094 2.306; C -2.240 2.822 -1.919; C -1.249 1.727 -2.286; N -1.327 0.547 -1.457; C -2.528 -0.228 -1.668; H -2.097 3.702 -2.551; H -3.272 2.491 -2.044; H -2.106 3.121 -0.877; H -0.235 2.136 -2.225; H -1.395 1.446 -3.341; H -2.506 -1.140 -1.065; H -3.446 0.317 -1.410; H -2.618 -0.540 -2.719; S -0.200 -3.156 -1.084; H 0.892 -2.170 -1.038; H -0.465 -2.862 -2.366"}}, "rates": {"method": "Transition-state theory for this one path, with no tunnelling or recrossing, for a free precursor molecule in 100 Pa of the co-reactant. It's capped where the step or its reverse would outrun the collisions of hard spheres 5 Å across. Where the two bind by over about 90 kJ/mol, most of the precursor can be held as their complex, and reacts more slowly than this. It's the forward rate alone, in the high-pressure limit, so a small molecule at a reactor's pressure can be far slower, and a surface far faster. The rates aren't checked against measurements, and an error of 10 kJ/mol changes one 8-fold at 300 °C. The methods share their entropies, whose error can be tenfold too, and isn't in the spread.", "200 °C": {"log10_of_the_rate_per_s": {"ωB97M-V": 0.7, "PBE0-D3(BJ)": 2.2, "r²SCAN-D4": 2.4, "ωB97M(2)": 0.7}, "spread_across_methods_in_powers_of_ten": 1.7, "in_ωB97M-V": {"set_by": "the saddle", "ΔH_kJ_per_mol": 4, "log10_of_the_prefactor_of_exp(−ΔH/RT)_per_s": 1.2}}, "300 °C": {"log10_of_the_rate_per_s": {"ωB97M-V": 0.9, "PBE0-D3(BJ)": 2.1, "r²SCAN-D4": 2.3, "ωB97M(2)": 0.9}, "spread_across_methods_in_powers_of_ten": 1.4, "in_ωB97M-V": {"set_by": "the saddle", "ΔH_kJ_per_mol": 5, "log10_of_the_prefactor_of_exp(−ΔH/RT)_per_s": 1.3}}, "400 °C": {"log10_of_the_rate_per_s": {"ωB97M-V": 1.0, "PBE0-D3(BJ)": 2.0, "r²SCAN-D4": 2.2, "ωB97M(2)": 1.0}, "spread_across_methods_in_powers_of_ten": 1.2, "in_ωB97M-V": {"set_by": "the saddle", "ΔH_kJ_per_mol": 6, "log10_of_the_prefactor_of_exp(−ΔH/RT)_per_s": 1.5}}}, "species": [{"species": "Zr(NEtMe)4", "name": "tetrakis(ethylmethylamido)zirconium (TEMAZ)", "formula": "C12H32N4Zr", "spin": "singlet", "starts_relaxed": {"by the learned potential": 52, "by DFT, until clearly higher": 2}, "in_PBE0-D3(BJ)": {"bonds_to_the_centre": [{"ligand": "NEtMe", "count": 3, "distances_Å": {"Zr–N": 2.064}, "bond_order": 0.93, "relaxed_force_constant_N_per_m": 265, "ligand's_intrinsic_charge_e": -0.35}, {"ligand": "NEtMe", "count": 1, "distances_Å": {"Zr–N": 2.049}, "bond_order": 0.95, "relaxed_force_constant_N_per_m": 270, "ligand's_intrinsic_charge_e": -0.33}], "angles_degrees": {"N–Zr–N": [107, 109, 110, 115]}, "centre's_charge_e": {"intrinsic": 1.38, "Bader": 2.4}, "dipole_moment_D": 0.12, "highest_filled_level_eV": -5.66, "orbital_gap_eV": 5.41, "zero_point_energy_kJ_per_mol": 1151.9, "entropy_at_298_K_J_per_mol_K": 717, "strongest_harmonic_infrared_bands_[cm⁻¹,km/mol]": [[1256, 176], [2938, 201], [2950, 157], [2959, 583], [2996, 122]], "atoms_Å": "Zr 0.000 0.000 0.000; C -2.380 0.762 2.102; C -1.991 -0.688 2.322; N -0.981 -1.154 1.402; C -0.647 -2.534 1.654; H -3.169 1.055 2.795; H -1.531 1.432 2.255; H -2.756 0.924 1.087; H -2.890 -1.319 2.234; H -1.645 -0.812 3.362; H -1.522 -3.192 1.543; H 0.122 -2.886 0.964; H -0.261 -2.682 2.674; C 3.930 -1.613 0.021; C 3.021 -0.665 -0.751; N 1.624 -1.028 -0.728; C 1.327 -2.239 -1.454; H 3.915 -2.618 -0.402; H 4.963 -1.260 -0.003; H 3.615 -1.684 1.064; H 3.121 0.344 -0.340; H 3.375 -0.606 -1.794; H 1.737 -3.141 -0.980; H 0.244 -2.388 -1.530; H 1.716 -2.204 -2.484; C 1.752 0.782 2.604; C 1.340 2.068 1.915; N 0.622 1.849 0.683; C 0.241 3.101 0.078; H 0.883 0.173 2.867; H 2.406 0.181 1.966; H 2.299 0.996 3.523; H 0.727 2.667 2.611; H 2.238 2.677 1.719; H -0.399 3.699 0.745; H -0.317 2.939 -0.846; H 1.117 3.720 -0.165; C -0.566 0.055 -3.960; C -0.683 0.924 -2.715; N -1.288 0.281 -1.569; C -2.672 -0.064 -1.748; H -0.067 0.602 -4.763; H 0.013 -0.844 -3.744; H -1.546 -0.251 -4.329; H -1.237 1.844 -2.967; H 0.328 1.259 -2.438; H -3.076 -0.484 -0.825; H -3.278 0.817 -2.010; H -2.832 -0.811 -2.536"}}, {"species": "H2S", "name": "hydrogen sulfide", "formula": "H2S", "smiles": "S", "spin": "singlet"}, {"species": "Zr(NEtMe)3(SH)", "name": "tris(ethylmethylamido)(sulfanyl)zirconium", "formula": "C9H25N3SZr", "spin": "singlet", "starts_relaxed": {"by the learned potential": 48, "by DFT, until clearly higher": 2}, "in_PBE0-D3(BJ)": {"bonds_to_the_centre": [{"ligand": "NEtMe", "count": 2, "distances_Å": {"Zr–N": 2.031}, "bond_order": 1.01, "relaxed_force_constant_N_per_m": 294, "ligand's_intrinsic_charge_e": -0.28}, {"ligand": "NEtMe", "count": 1, "distances_Å": {"Zr–N": 2.021}, "bond_order": 1.03, "relaxed_force_constant_N_per_m": 304, "ligand's_intrinsic_charge_e": -0.25}, {"ligand": "SH", "count": 1, "distances_Å": {"Zr–S": 2.527}, "bond_order": 0.82, "relaxed_force_constant_N_per_m": 146, "ligand's_intrinsic_charge_e": -0.45}], "angles_degrees": {"N–Zr–N": [108, 109], "N–Zr–S": [109, 111, 112]}, "centre's_charge_e": {"intrinsic": 1.26, "Bader": 2.32}, "dipole_moment_D": 3.05, "highest_filled_level_eV": -6.14, "orbital_gap_eV": 5.81, "zero_point_energy_kJ_per_mol": 888.6, "entropy_at_298_K_J_per_mol_K": 641, "strongest_harmonic_infrared_bands_[cm⁻¹,km/mol]": [[1050, 138], [1275, 208], [2958, 296], [2968, 177], [2978, 152]], "atoms_Å": "Zr 0.000 0.000 0.000; C -2.491 0.392 2.536; C -3.043 0.212 1.139; N -2.026 0.040 0.133; C -2.604 -0.185 -1.175; H -3.308 0.485 3.254; H -1.877 -0.462 2.830; H -1.872 1.287 2.606; H -3.680 1.074 0.884; H -3.712 -0.664 1.125; H -3.182 0.680 -1.526; H -1.826 -0.362 -1.930; H -3.267 -1.062 -1.181; C -1.415 -3.269 0.514; C 0.032 -3.264 0.074; N 0.570 -1.943 -0.124; C 1.973 -1.981 -0.481; H -2.059 -2.807 -0.235; H -1.756 -4.293 0.673; H -1.543 -2.718 1.448; H 0.641 -3.789 0.827; H 0.135 -3.851 -0.852; H 2.141 -2.491 -1.439; H 2.384 -0.967 -0.594; H 2.575 -2.492 0.283; C 1.462 -1.069 3.104; C 1.330 0.430 2.949; N 0.751 0.815 1.690; C 0.593 2.247 1.564; H 0.490 -1.560 3.015; H 2.117 -1.488 2.340; H 1.878 -1.314 4.083; H 0.711 0.829 3.768; H 2.318 0.899 3.067; H -0.012 2.668 2.379; H 0.080 2.512 0.625; H 1.556 2.774 1.546; S 0.832 1.311 -1.994; H 0.795 0.240 -2.807"}}, {"species": "HNEtMe", "name": "ethylmethylamine", "formula": "C3H9N", "smiles": "CCNC", "spin": "singlet"}], "run_times": ["search over shapes, conformers and spins, with the learned potential OrbMol-v2, 4 runs (3 to 49 atoms): 16 to 840 s each on 4 vCPUs (AMD EPYC).", "PBE0-D3(BJ) relaxations and vibrations, in the DFT code (49 atoms): 423 s on 32 vCPUs (AMD EPYC).", "single points in four functionals, with PBE0's charges and bond orders, in the DFT code, 2 runs (49 to 52 atoms): 166 to 337 s each on 32 vCPUs (AMD EPYC).", "PBE0-D3(BJ) relaxations and vibrations, in the DFT code, 2 runs (3 to 13 atoms): 8 to 25 s each on 4 vCPUs (AMD EPYC).", "single points in four functionals, with PBE0's charges and bond orders, in the DFT code, 2 runs (3 to 13 atoms): 10 to 39 s each on 4 vCPUs (AMD EPYC).", "PBE0-D3(BJ) relaxations and vibrations, in the DFT code (39 atoms): 642 s on 16 vCPUs (AMD EPYC).", "single points in four functionals, with PBE0's charges and bond orders, in the DFT code (39 atoms): 361 s on 16 vCPUs (AMD EPYC).", "PBE0 single points without and with spin–orbit coupling, in the DFT code, 3 runs (39 to 52 atoms): 25 to 75 s each on 16 vCPUs (AMD EPYC, Intel Xeon).", "PBE0 single points without and with spin–orbit coupling, in the DFT code, 2 runs (3 to 13 atoms): 3 to 6 s each on 4 vCPUs (AMD EPYC).", "search for the saddle point, with the learned potential OrbMol-v2 (52 atoms): 4,181 s on 4 vCPUs (AMD EPYC).", "PBE0-D3(BJ) saddle search and vibrations, in the DFT code (52 atoms): 1,211 s on 32 vCPUs (AMD EPYC)."]}